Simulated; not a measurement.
{"title": "On amorphous HfO₂ with 6.7 F per nm², one Hf atom takes 1 C₂H₅ in exchange for the surface's halide", "sort": "ligand exchange", "process": "A model of a step in thermal atomic layer etching. Materials and reagents are varied systematically, so this pair needn't be a known or workable etch.", "surface": "amorphous HfO₂ with 6.7 F per nm². The reacting atom is one of the top Hf atoms, chosen for its bonds to F. As prepared it has 5 F and 1 O as neighbours, of which 1 F is terminal. But the starting surface here is a rebuilt form that a search found, 0.21 eV below the prepared one in r²SCAN+rVV10, in which the Hf atom has 5 F and 1 O as neighbours. An O and an F beside that atom have traded sites.", "notation": "Each energy is that of its equation's right side less the left, so it's negative where energy is released. What isn't in square brackets is a gas.", "series": [{"series": "On fluorides and fluorinated surfaces, a metal atom takes 1 C₂H₅ in exchange for the surface's halide", "what_changes": "the surface", "here": "amorphous HfO₂ with 6.7 F per nm²"}, {"series": "On surfaces of HfO₂ that end in a halide, a metal atom takes 1 C₂H₅ in exchange for the surface's halide", "what_changes": "the face or the site", "here": "amorphous HfO₂ with 6.7 F per nm²"}, {"series": "On amorphous HfO₂ with 6.7 F per nm², one Hf atom takes 1 of an anionic ligand in exchange for the surface's halide", "what_changes": "the ligand", "here": "C₂H₅"}, {"series": "On amorphous HfO₂ with 6.7 F per nm², one Hf atom takes one C₂H₅ after another", "what_changes": "their number", "here": 1}], "method": {"slab": "The slab was cut from a glass that the learned potential PET-MAD-S 1.6 quenched from the melt, and that r²SCAN+rVV10 relaxed to zero stress. Its lower part is held, and carries three split water molecules. That potential placed the water, and annealed the slab, and r²SCAN+rVV10 then chose among several forms. The top's F atoms took the places of the hydroxyls from four split water molecules. For this record DFT relaxed all but the 49 held atoms of the slab's 97 (Hf₂₈H₆O₅₅F₈), in a periodic cell of 11.05 by 10.82 Å at 92° (1.19 nm²) that is 32.5 Å high.", "dft": "Plane-wave PAW DFT in our DFT code, with a cutoff of 570 eV (around which the plane waves fade out), the Γ point alone, Gaussian smearing of 0.02 eV and a dipole correction. Each gas is one molecule in a box, at the same cutoff. Structures were converged on r²SCAN+rVV10's own forces, to 0.03 eV/Å unless a doubt says otherwise, by our optimiser, in which a learned potential only chooses the next point. Each energy is then a single point with a search for lower electronic states, magnetic ones included. The values in HSE06-D3(BJ), rev-vdW-DF2, RPBE and ωB97M-V are such single points on r²SCAN+rVV10's structures, and not those methods' own minima or saddles. RPBE has no dispersion term, so can put a state that dispersion binds, as it does a large adsorbed molecule, far too high.", "search": "Each changed surface was searched with the potential PET-MAD-S 1.6, learned from r²SCAN without spin, with D3(BJ) added, in 144 to 528 relaxations from random starts, short hot dynamics, ligands placed anew and hops of anions. Only forms in which every ligand is whole and bonded to the reacting atom, and no other metal atom has moved by over 1.6 Å, were counted. Those counts include a deeper search, from new starts and with more moves of anions, for the surface without its Hf atom and 4 F. The vacancy was also searched without the limit on moves, which gained 0.1 eV at most. More starts were then made from these states' forms and their relatives' (with other ligands, or more or fewer, on this slab or a like one), and most were first relaxed and ranked with a second learned potential. Such a start led DFT to the given form of [the starting surface] and [the surface with 1 C₂H₅ on its Hf atom and 1 F fewer]. This record's counts and times leave out that ranking, and the starts that weren't kept. Molecules' shapes and spins were searched with the learned potential OrbMol-v2. DFT relaxed the lowest one or few of each, and its own lowest is given. A lower form may exist."}, "known_errors": ["This sort missed our check against the temperatures at which chlorosilanes and TiCl₄ begin to etch fluoride powders, which tests only an order. Over 17 cases, the energy of an atom's whole removal from one flat face in r²SCAN+rVV10 put 28 of 38 like pairs (74%) in the measured order, where the mark was 75% and chance gives 50%. Those cases rest on seven slabs, and no other ligand or sort of surface was tested.", "A search with twice the effort and another seed led DFT to a form of one of the changed surfaces over 0.1 eV lower in 11 of 46 repeated cases (by up to 1.33 eV). Those repeats were made without any deeper search. On halides, slabs with 1.5 to 2.1 times the atoms changed 12 cases' energies by 0.076 eV on average (2.1% of their mean size), and by at most 0.22. VASP, on the same structures and where it found the same total moments, changed 26 cases' energies by 0.035 eV on average (1.3% of their mean size), and by at most 0.18. A finer k-mesh changed 24 cases' energies by 0.007 eV on average (0.2% of their mean size), and by at most 0.08.", "With two or more ligands on the atom, one search alone can miss a far lower form. ", "Molecules and crystals passed our check of the changes between like cases, against measured or tabulated enthalpies, which include the vibrations that these energies lack. r²SCAN+rVV10's mean errors, with their shares of the enthalpies' mean size, were 0.17 eV (5%) for 19 sublimations of halides, 0.10 eV (9%) for 13 gaseous dimers and adducts, 0.31 eV (33%) for 9 gas reactions that each exchange two to four F for Cl (half of it from InF₃ alone) and 0.33 eV (35%) for 4 reactions that form gaseous acetylacetonates. In the first two groups its values mostly lie above the enthalpies. On r²SCAN+rVV10's structures the four shares were 4, 8, 50 and 52% in HSE06-D3(BJ); 11, 10, 39 and 46% in rev-vdW-DF2; 43, 42, 41 and 53% in RPBE; 4, 5, 35 and 24% in ωB97M-V.", "Energies are electronic ones, extrapolated to no smearing, with no zero-point, thermal or entropy terms and no spin–orbit coupling. They hold for this slab and coverage, and the slab's size wasn't varied for this case.", "These are differences between minima. No barrier was calculated, nor any decomposition of the ligands, and each gas is the one written molecule, though some would condense or form larger ones."], "doubts": ["This is one patch of 1.2 nm² of one glass, whose sites differ from each other and from other patches'."], "values": [{"quantity": "energy to take up the last ligand from its acid", "definition": "[the starting surface] + C₂H₆ → [the surface with 1 C₂H₅ on its Hf atom and 1 F fewer] + HF", "eV": {"r²SCAN+rVV10": 2.41, "HSE06-D3(BJ)": 2.26, "rev-vdW-DF2": 2.35, "RPBE": 2.48, "ωB97M-V": 2.34}, "agreement": "The 4 methods with dispersion agree on the sign, and span 0.15 eV, or 6% of r²SCAN+rVV10's value. RPBE, without dispersion, has the same sign as r²SCAN+rVV10."}, {"quantity": "energy for the atom to leave with its ligands", "definition": "[the surface with 1 C₂H₅ on its Hf atom and 1 F fewer] → [the surface without its Hf atom and 4 F] + HfF₃(C₂H₅)", "eV": {"r²SCAN+rVV10": 4.47, "HSE06-D3(BJ)": 4.24, "rev-vdW-DF2": 3.56, "RPBE": 1.8, "ωB97M-V": 4.62}, "agreement": "The 4 methods with dispersion agree on the sign, and span 1.06 eV, or 24% of r²SCAN+rVV10's value. RPBE, without dispersion, has the same sign as r²SCAN+rVV10."}, {"quantity": "energy for the atom to leave as its plain halide", "definition": "[the starting surface] → [the surface without its Hf atom and 4 F] + HfF₄", "eV": {"r²SCAN+rVV10": 4.53, "HSE06-D3(BJ)": 4.27, "rev-vdW-DF2": 3.63, "RPBE": 1.97, "ωB97M-V": 4.66}, "agreement": "The 4 methods with dispersion agree on the sign, and span 1.03 eV, or 23% of r²SCAN+rVV10's value. RPBE, without dispersion, has the same sign as r²SCAN+rVV10."}, {"quantity": "energy of the whole removal from this site", "definition": "[the starting surface] + C₂H₆ → [the surface without its Hf atom and 4 F] + HfF₃(C₂H₅) + HF", "eV": {"r²SCAN+rVV10": 6.88, "HSE06-D3(BJ)": 6.5, "rev-vdW-DF2": 5.9, "RPBE": 4.28, "ωB97M-V": 6.96}, "agreement": "The 4 methods with dispersion agree on the sign, and span 1.06 eV, or 15% of r²SCAN+rVV10's value. RPBE, without dispersion, has the same sign as r²SCAN+rVV10."}, {"quantity": "energy to take up the last ligand from another reagent", "definition": "[the starting surface] + Zn(C₂H₅)₂ → [the surface with 1 C₂H₅ on its Hf atom and 1 F fewer] + ZnF(C₂H₅)", "eV": {"r²SCAN+rVV10": 1.09, "HSE06-D3(BJ)": 1.04, "rev-vdW-DF2": 1.08, "RPBE": 1.2, "ωB97M-V": 1.07}, "agreement": "The 4 methods with dispersion agree on the sign, and span 0.05 eV, or 5% of r²SCAN+rVV10's value. RPBE, without dispersion, has the same sign as r²SCAN+rVV10."}, {"quantity": "energy of the whole removal from this site by that reagent", "definition": "[the starting surface] + Zn(C₂H₅)₂ → [the surface without its Hf atom and 4 F] + HfF₃(C₂H₅) + ZnF(C₂H₅)", "eV": {"r²SCAN+rVV10": 5.56, "HSE06-D3(BJ)": 5.28, "rev-vdW-DF2": 4.64, "RPBE": 3.0, "ωB97M-V": 5.7}, "agreement": "The 4 methods with dispersion agree on the sign, and span 1.06 eV, or 19% of r²SCAN+rVV10's value. RPBE, without dispersion, has the same sign as r²SCAN+rVV10."}], "notes": ["Around the vacancy, 1 of the surface's own O has changed site. That state's energy includes this, on which the methods can differ much."], "states": {"about": "All of these are r²SCAN+rVV10's, unless a key names another method. An atom's number is its place in the cell, and a bonded neighbour is any atom within about 1.3 times the sum of the covalent radii. A slab's gap and edges are those of the whole thin slab at its k-points, surface states and underside included, so they aren't the material's own. Where a molecule has no bound empty level, its LUMO is a state of its box. The dipole is the whole cell's, and is positive where its positive end is on top. Numbers differ from state to state. Positions are those of the reacting atom, its ligands and their bonded neighbours, or of the atoms around a vacancy, with the vacuum along +z.", "each": [{"state": "the starting surface", "formula": "Hf₂₈H₆O₅₅F₈", "other_starts_relaxed_by_dft_lie_higher_by_eV": [0.21], "bonded_neighbours_Å": {"Hf55": "F97 1.88, F72 2.07, F94 2.12, F96 2.16, F95 2.20, O81 1.94"}, "bonds_that_tie_it_to_the_surface_Å": {"Hf55": [1.94, 2.07, 2.12, 2.16, 2.2]}, "bader_charges_e": {"Hf55": 2.83}, "gap_eV": {"r²SCAN+rVV10": 4.42, "HSE06-D3(BJ)": 5.53}, "band_edges_from_the_vacuum_eV": {"r²SCAN+rVV10": {"highest_filled": -7.47, "lowest_empty": -3.05}, "HSE06-D3(BJ)": {"highest_filled": -8.19, "lowest_empty": -2.66}}, "dipole_e_Å": -0.63, "positions_Å": "Hf55 4.42 5.08 17.03; F72 5.22 3.18 17.17; O81 6.02 6.02 16.47; F94 3.00 6.65 17.15; F95 2.74 3.65 16.98; F96 3.51 5.46 15.11; F97 4.49 5.29 18.90"}, {"state": "the surface with 1 C₂H₅ on its Hf atom and 1 F fewer", "formula": "Hf₂₈C₂H₁₁O₅₅F₇", "other_starts_relaxed_by_dft_lie_higher_by_eV": [0.16, 0.4, 0.45], "bonded_neighbours_Å": {"Hf55": "O81 1.94, F72 2.06, F94 2.15, F95 2.21, F96 2.21, C97 2.18"}, "bonds_that_tie_it_to_the_surface_Å": {"Hf55": [1.94, 2.06, 2.15, 2.21, 2.21]}, "ligands'_bonds_to_metal_atoms_Å": ["C₂H₅: C97–Hf55 2.18"], "rise_from_its_starting_place_Å": -0.03, "bader_charges_e": {"Hf55": 2.66, "C97": -0.45, "sum over the ligands": -0.47}, "gap_eV": {"r²SCAN+rVV10": 3.74, "HSE06-D3(BJ)": 4.73}, "band_edges_from_the_vacuum_eV": {"r²SCAN+rVV10": {"highest_filled": -6.4, "lowest_empty": -2.66}, "HSE06-D3(BJ)": {"highest_filled": -7.01, "lowest_empty": -2.28}}, "dipole_e_Å": -0.37, "positions_Å": "Hf55 4.45 5.03 17.00; F72 5.21 3.13 17.24; O81 6.04 6.00 16.48; F94 3.00 6.62 17.13; F95 2.74 3.64 16.98; F96 3.49 5.48 15.07; C97 4.53 5.43 19.14; C98 4.77 6.87 19.61; H99 5.34 4.77 19.50; H100 3.60 5.04 19.58; H101 5.71 7.26 19.22; H102 3.97 7.53 19.28; H103 4.82 6.94 20.70"}, {"state": "C₂H₆", "formula": "C₂H₆", "bonded_neighbours_Å": {"H1": "C2 1.09"}, "bader_charges_e": {"H1": -0.02, "C2": 0.06}}, {"state": "HF", "formula": "HF", "bonded_neighbours_Å": {"H1": "F2 0.92"}, "bader_charges_e": {"H1": 0.72, "F2": -0.72}}, {"state": "the surface without its Hf atom and 4 F", "formula": "Hf₂₇H₆O₅₅F₄", "other_starts_relaxed_by_dft_lie_higher_by_eV": [0.21, 0.35, 0.42], "bonded_neighbours_Å": {"F92": "Hf82 1.91", "Hf82": "F92 1.91, O81 1.96, O67 1.99, O76 2.11, O54 2.18", "Hf77": "O23 2.00, O51 2.01, O73 2.07, O76 2.15, O53 2.24, O64 2.26", "Hf72": "O23 1.98, O57 1.99, O51 2.07, O65 2.08, F80 2.23, F75 2.34", "Hf70": "F69 1.89, O55 2.01, O78 2.05, O60 2.07, O66 2.11", "Hf24": "O44 2.00, O64 2.01, O25 2.02, O51 2.08, O10 2.11, O79 2.23", "O79": "Hf48 1.99, Hf38 2.20, Hf24 2.23", "Hf38": "O34 1.99, O29 2.05, O10 2.09, O55 2.13, O79 2.20, O83 2.29, O44 2.34"}, "gap_eV": {"r²SCAN+rVV10": 4.35, "HSE06-D3(BJ)": 5.45}, "dipole_e_Å": -0.44, "positions_Å": "Hf24 4.00 3.95 12.77; Hf38 6.21 5.76 11.69; Hf70 7.59 6.55 15.21; Hf72 4.60 1.57 15.97; Hf77 2.01 3.12 15.26; O79 4.14 6.14 12.36; Hf82 1.89 7.03 15.51; F92 3.17 6.84 16.91"}, {"state": "HfF₃(C₂H₅)", "formula": "HfC₂H₅F₃", "bonded_neighbours_Å": {"Hf1": "F4 1.89, F2 1.89, F3 1.89, C5 2.18"}, "bader_charges_e": {"Hf1": 2.6, "F2": -0.71, "F3": -0.71, "F4": -0.71, "C5": -0.47}, "homo_lumo_gap_eV": {"r²SCAN+rVV10": 5.52, "HSE06-D3(BJ)": 6.49}, "positions_Å": "Hf1 8.52 8.82 7.78; F2 6.79 9.38 7.27; F3 9.29 9.89 9.14; F4 9.68 8.53 6.32; C5 8.21 6.88 8.73; C6 7.27 7.04 9.94; H7 7.78 6.18 8.00; H8 9.17 6.46 9.03; H9 6.30 7.45 9.66; H10 7.70 7.71 10.70; H11 7.08 6.08 10.44"}, {"state": "HfF₄", "formula": "HfF₄", "bonded_neighbours_Å": {"Hf1": "F5 1.89, F2 1.89, F4 1.89, F3 1.89"}, "bader_charges_e": {"Hf1": 2.78, "F5": -0.69}}, {"state": "Zn(C₂H₅)₂", "formula": "ZnC₄H₁₀", "bonded_neighbours_Å": {"Zn1": "C2 1.93, C9 1.93"}, "bader_charges_e": {"Zn1": 0.78, "C9": -0.31}}, {"state": "ZnF(C₂H₅)", "formula": "ZnC₂H₅F", "bonded_neighbours_Å": {"Zn1": "F2 1.74, C3 1.90"}, "bader_charges_e": {"Zn1": 0.99, "F2": -0.72, "C3": -0.27}}]}, "run_times": ["r²SCAN+rVV10 relaxation in our DFT code, with the learned potential PET-MAD choosing the steps, 16 runs (92 to 103 atoms): 44 to 158 s each on 16 vCPUs (AMD EPYC, AMD EPYC 9755, Intel Xeon).", "r²SCAN+rVV10 single point in our DFT code, with a search for lower electronic states, 16 runs (92 to 103 atoms): 86 to 274 s each on 16 vCPUs (AMD EPYC, AMD EPYC 9755, Intel Xeon).", "search for low forms with the learned potential PET-MAD and D3(BJ), 4 runs (92 to 103 atoms): 851 to 3,118 s each on 16 vCPUs (AMD EPYC, Intel Xeon).", "search for low forms with the learned potential PET-MAD and D3(BJ), 2 runs (92 to 97 atoms): 1,340 to 1,864 s each on 32 vCPUs (AMD EPYC, Intel Xeon).", "rev-vdW-DF2 single point in our DFT code, with a search for lower electronic states, 4 runs (92 to 103 atoms): 72 to 135 s each on 16 vCPUs (AMD EPYC, AMD EPYC 9755, Intel Xeon 6975P-C).", "RPBE single point in our DFT code, with a search for lower electronic states, 4 runs (92 to 103 atoms): 41 to 106 s each on 16 vCPUs (AMD EPYC, AMD EPYC 9755, Intel Xeon 6975P-C).", "HSE06-D3(BJ) single point in our DFT code, with a search for lower electronic states, 2 runs (97 to 103 atoms): 20 to 22 s each on one H100.", "ωB97M-V single point in our DFT code, with a search for lower electronic states, 2 runs (97 to 103 atoms): 52 to 55 s each on one H100.", "search for a molecule's low forms with the learned potential OrbMol-v2, 6 runs (2 to 15 atoms): 11 to 43 s each on 8 vCPUs (AMD EPYC, Intel Xeon).", "r²SCAN+rVV10 relaxation of a molecule in our DFT code, with the learned potential OrbMol-v2 choosing the steps, 6 runs (2 to 15 atoms): 12 to 30 s each on 16 vCPUs (AMD EPYC).", "r²SCAN+rVV10 single point of a molecule in our DFT code, with a search for lower electronic states, 6 runs (2 to 15 atoms): 32 to 57 s each on 8 vCPUs (AMD EPYC).", "rev-vdW-DF2 single point of a molecule in our DFT code, with a search for lower electronic states, 6 runs (2 to 15 atoms): 18 to 36 s each on 8 vCPUs (AMD EPYC).", "RPBE single point of a molecule in our DFT code, with a search for lower electronic states, 6 runs (2 to 15 atoms): 9 to 19 s each on 8 vCPUs (AMD EPYC).", "HSE06-D3(BJ) single point of a molecule in our DFT code, with a search for lower electronic states, 2 runs (2 to 8 atoms): 19 to 24 s each on 8 vCPUs (AMD EPYC).", "ωB97M-V single point of a molecule in our DFT code, with a search for lower electronic states, 2 runs (2 to 8 atoms): 65 to 66 s each on 8 vCPUs (AMD EPYC).", "HSE06-D3(BJ) single point in our DFT code, with a search for lower electronic states (92 atoms): 20 s on one H200.", "ωB97M-V single point in our DFT code, with a search for lower electronic states (92 atoms): 46 s on one H200.", "HSE06-D3(BJ) single point of a molecule in our DFT code, with a search for lower electronic states (11 atoms): 9 s on one H100.", "ωB97M-V single point of a molecule in our DFT code, with a search for lower electronic states, 3 runs (9 to 15 atoms): 15 to 28 s each on one H200.", "HSE06-D3(BJ) single point of a molecule in our DFT code, with a search for lower electronic states, 3 runs (5 to 15 atoms): 10 to 13 s each on one H200.", "ωB97M-V single point of a molecule in our DFT code, with a search for lower electronic states (5 atoms): 17 s on one H100.", "HSE06-D3(BJ) single point in our DFT code, with a search for lower electronic states (92 atoms): 822 s on 16 vCPUs (AMD EPYC 9755).", "ωB97M-V single point in our DFT code, with a search for lower electronic states (92 atoms): 2,588 s on 16 vCPUs (AMD EPYC)."]}